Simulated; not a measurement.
{"step": "CHC(O)CCHO* → CHCC(CH)O* + O*", "face": "Ir(100)", "about": "Part of a network of reactions for the thermal atomic layer deposition of Ir on itself. The slab was cut from the crystal at rev-vdW-DF2's lattice (a = 3.859 Å), and is 7.7 Å thick, with its lowest 60% of atoms held. In rev-vdW-DF2 its surface energy is 22% above that of the lowest face that was tried, (111). In rev-vdW-DF2's tests of this slab with Cl, CO and an adatom, a finer k-mesh than the energies' moved an energy of adsorption by up to 0.009 eV (0.5%), a wider cell (where the site was the same) by 0.02 eV (0.9%), and more held layers by 0.06 eV (3.3%), where the percentages are of those energies' mean size. This face is as it was cut. A real clean Ir(100) takes on a denser, nearly hexagonal top layer, which many adsorbates undo, and which wasn't calculated.", "method": "Plane-wave PAW DFT in our DFT code. rev-vdW-DF2 made the structures and vibrations, from starts that learned potentials proposed, and r²SCAN+rVV10, optB88-vdW and RPBE are single points on those structures. optB88-vdW is close kin to rev-vdW-DF2, so their agreement shows little, and RPBE has no dispersion, so it binds large fragments too weakly. A star marks what is adsorbed. Each fragment is alone in its cell on a clean face, where a film that grows is crowded and rough. Energies are electronic, with no zero-point energy unless they say so. The slab is Ir80, with its lowest 48 atoms held, in a cell of 1.19 nm² by 25 Å, with a dipole correction. Its k-mesh is 2×2 shifted for structures and 3×3 shifted for energies, which are extrapolated from a Gaussian smearing of 0.2 eV. Each energy had a search for lower electronic states. rev-vdW-DF2's also tested for a magnet, and the other methods have spin only where it found one. Wavenumbers are with the slab held still, so by the reduced mass the stretch of a bond to one of its atoms is too low, by up to about half where that atom is much the lighter. Reactants and products are each at their lowest found, and apart, from runs that aren't among those timed here. Atoms count as bonded within 1.22 times the sum of their covalent radii plus 0.1 Å, and hollows of different stacking aren't told apart.", "search": "The learned potential PET-MAD began 18 scans and 40 guesses with the bonds half made, and refined the lowest, which it also tried at 24 other places. Another learned potential climbed from 32 copies of the lowest tops. DFT tried 3 of the lowest paths, and a lower one may exist. Moves between sites and conformers are taken to be faster than the step. One calculator jumped between all these structures, which is the likely cause of any warning on its trajectory's energy.", "known_errors": ["Against 15 barriers of small molecules on Ru, Rh, Ir and NiAl, derived from measurements (three are those of functionals that match molecular beams, one of them RPBE), the mean absolute error was 0.41 eV (46% of the mean size) in rev-vdW-DF2, 0.50 (55%) in r²SCAN+rVV10, 0.35 (39%) in optB88-vdW and 0.16 (18%) in RPBE. On average rev-vdW-DF2 put the 7 from the gas 0.56 eV (77%) too low, the 5 splittings on the surface 0.29 eV (31%) too low and the 3 recombinations 0.28 eV (22%) too high. In rev-vdW-DF2, 29 differences between them of over 0.2 eV (0.87 on average) were 58% off, and 86% had the right sign. So rev-vdW-DF2 missed our pass mark (0.2 eV and 25%, with differences under 50% off and 85% right in sign). RPBE met it. Trends between faces are barely tested. No measured case had a halogen, a precursor or a large ligand, or was on Mo or a silicide.", "A random 162 steps were searched again on PET-MAD alone, about three times as hard and from another seed. In rev-vdW-DF2 its top was over 0.1 eV lower (about 14% of a typical barrier) in 24, and that much higher in 11. Only 10 of the lower ones were converged saddles that lead to the products, and those were at most 0.5 eV lower.", "As a test of the program alone, VASP made r²SCAN+rVV10 single points on the same structures for 1099 steps of smaller fragments without spin. Its barriers differed from our DFT code's by a mean 0.004 eV (0.6% of their mean size), and by at most 0.03."], "outcome": "The top is a saddle that was converged on DFT's forces, with a negative curvature along its mode. DFT relaxations from its two sides gave the structures before and after it. Those could stop at 0.05 eV/Å, so either may be a shelf and no true minimum.", "top_above_the_reactants_eV": {"rev-vdW-DF2": 1.09, "r²SCAN+rVV10": 1.16, "optB88-vdW": 1.06, "RPBE": 1.07, "range": "0.10 eV, 9% of their mean size (0.10 eV without RPBE)"}, "reaction_energy_eV": {"rev-vdW-DF2": 0.17, "r²SCAN+rVV10": 0.24, "optB88-vdW": 0.19, "RPBE": 0.13, "range": "0.11 eV, 60% of their mean size (0.07 eV without RPBE)", "signs": "agree"}, "rates": {"about": "By transition-state theory, at kT/h over the highest in free energy of the top and the two sides, with no tunnelling, diffusion or count of equivalent paths. Where two fragments meet, a constant is per site, and is to be multiplied by both coverages. The adsorbate's atoms vibrate harmonically on a rigid slab, with imaginary modes and those under 50 cm⁻¹ raised to that, which understates the entropy of what is loosely bound.", "°C": [200, 300, 400], "forward": {"rev-vdW-DF2_zero_point_change_to_the_top_eV": -0.08, "rev-vdW-DF2_prefactor_over_the_top_at_300_°C_per_s": "8.7e+12", "log10_rate_constant_per_s": {"rev-vdW-DF2": [2.2, 4.1, 5.5], "r²SCAN+rVV10": [1.3, 3.4, 4.9], "optB88-vdW": [2.4, 4.3, 5.7], "RPBE": [2.3, 4.2, 5.6], "range": [1.1, 0.9, 0.8], "range_without_RPBE": [1.1, 0.9, 0.8]}}, "backward": {"rev-vdW-DF2_zero_point_change_to_the_top_eV": 0.0, "rev-vdW-DF2_prefactor_over_the_top_at_300_°C_per_s": "4.4e+12", "log10_rate_constant_per_s": {"rev-vdW-DF2": [2.8, 4.6, 5.8], "r²SCAN+rVV10": [2.8, 4.5, 5.7], "optB88-vdW": [3.2, 4.9, 6.1], "RPBE": [2.6, 4.4, 5.6], "range": [0.6, 0.5, 0.5], "range_without_RPBE": [0.4, 0.4, 0.4]}}}, "in_rev-vdW-DF2": {"apart": {"CHC(O)CCHO*": "C to 2 Ir (×2); C to 1 Ir; O to 2 Ir", "CHCC(CH)O*": "C to 2 Ir (×3)", "O*": "O to 2 Ir"}, "along_the_path": {"before": {"eV_against_the_top_on_the_structures_mesh": -1.11, "parting_C6–O8_Å": 1.36, "bonded": "C to 2 Ir (×2); C to 1 Ir; O to 2 Ir"}, "top": {"eV_against_the_top_on_the_structures_mesh": 0.0, "parting_C6–O8_Å": 2.22, "bonded": "C to 2 Ir (×2); C to 1 Ir; O to 2 Ir"}, "after": {"eV_against_the_top_on_the_structures_mesh": -0.02, "parting_C6–O8_Å": 2.51, "bonded": "C to 2 Ir (×2); C to 1 Ir; O to 2 Ir"}}, "at_the_top": {"bonds_to_the_slab_Å": {"C1–Ir(s)": [2.08, 2.09], "C5–Ir(s)": [2.03, 2.18], "C6–Ir(s)": [1.98], "O8–Ir(s)": [1.95, 1.97]}, "own_bonds_Å": {"C1–H2": 1.1, "C1–C3": 1.5, "C3–O4": 1.21, "C3–C5": 1.52, "C5–C6": 1.38, "C6–H7": 1.09}, "bader_charge_e": -1.18, "bader_charges_e": {"C1": -0.28, "H2": 0.07, "C3": 1.0, "O4": -1.05, "C5": -0.21, "C6": -0.12, "H7": 0.15, "O8": -0.75}, "work_function_eV": {"clean": 5.81, "with_it": 5.95}, "d_band_centre_of_the_bonded_atoms_when_clean_eV": -2.02, "largest_move_of_a_slab_atom_Å": 0.16, "wavenumbers_cm-1": "190i 77 132 265 287 328 370 378 406 478 551 598 663 685 754 798 825 958 1020 1136 1285 1657 2996 3134", "structure_Å": "C1 0.00 0.00 1.64; H2 0.01 -0.87 2.31; C3 -0.22 1.25 2.43; O4 -0.49 1.28 3.61; C5 -0.09 2.53 1.61; C6 0.93 3.43 1.86; H7 1.41 3.84 2.75; O8 0.03 5.41 1.42; Ir(s) 1.39 -0.06 0.07; Ir(s) -1.34 -0.08 0.05; Ir(s) 1.50 2.69 0.12; Ir(s) -1.40 2.67 0.07; Ir(s) 1.50 5.46 0.10; Ir(s) -1.41 5.42 0.11"}}, "run_times": ["a search for a fragment's poses with the learned potential PET-MAD (88 atoms): 634 s on 16 vCPUs (AMD EPYC).", "a search for a step's saddles with the learned potential PET-MAD (88 atoms): 2,083 s on 16 vCPUs (Intel Xeon).", "rev-vdW-DF2 search for a saddle and its ends in our DFT code, with the learned potential PET-MAD choosing the steps, 2 runs (88 atoms): 780 to 2,154 s each on 16 vCPUs (AMD EPYC, Intel Xeon).", "rev-vdW-DF2 relaxation of a slab in our DFT code (80 atoms): 58 s on 16 vCPUs (Intel Xeon).", "rev-vdW-DF2 single point on a slab in our DFT code, with a search for lower electronic states, 3 runs (80 to 88 atoms): 29 to 1,116 s each on 16 vCPUs (AMD EPYC, Intel Xeon).", "r²SCAN+rVV10 single point on a slab in our DFT code, with a search for lower electronic states, 2 runs (80 to 88 atoms): 193 to 378 s each on 16 vCPUs (AMD EPYC).", "optB88-vdW single point on a slab in our DFT code, with a search for lower electronic states, 2 runs (80 to 88 atoms): 49 to 128 s each on 16 vCPUs (AMD EPYC, Intel Xeon).", "RPBE single point on a slab in our DFT code, with a search for lower electronic states, 2 runs (80 to 88 atoms): 56 to 72 s each on 16 vCPUs (AMD EPYC).", "searches for saddles and their ends with a learned potential, and not DFT (88 atoms): 6 s on one shared H100.", "rev-vdW-DF2 force constants of an adsorbate by finite differences in our DFT code, 2 runs (88 atoms): 716 to 718 s each on 16 vCPUs (AMD EPYC)."]}